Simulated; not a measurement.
{"formula": "GdScO3", "space_group": "Pnma", "property": "the band gap in LAK, TASK, mTASK or HLE17, semilocal stand-ins for a hybrid", "method": {"name": "a meta-GGA made for gaps, starting from the crystal as relaxed in r²SCAN", "program": "VASP 6.6.1", "settings": {"functional": "TASK"}, "run_in": "TASK", "in_general": "Each meta-GGA is self-consistent on the ground state's structure and magnetic order, without spin–orbit coupling. In our tests against measured gaps, mean errors for s–p semiconductors and wide-gap insulators were: TASK +0.1 and −0.5 eV, mTASK +0.4 and +0.5, LAK −0.2 and −2.4, HLE17 −0.3 and −1.7, and r²SCAN −0.6 and −2.5. All were low for oxides with empty d shells, and TASK averaged −0.7 in oxides and fluorides. VASP gives the levels, and our own scripts find the band edges. Any check in GPAW calls Libxc through a wrapper of our own for LAK and HLE17, and makes some of its PAW files afresh.", "caveats": ["In an insulator, potentials of this kind put the f levels of Gd too near the Fermi level. So a real gap that involves them usually comes out too small, and is often missing where the shell holds electrons."]}, "notes": ["In an insulator, potentials of this kind put the f levels of Gd too near the Fermi level. So a real gap that involves them usually comes out too small, and is often missing where the shell holds electrons."], "values": {"band_gap_in_TASK_in_eV": 5.38, "excess_of_the_least_direct_gap_over_the_band_gap_in_TASK_in_eV": 0}, "structure": {"cell": {"a": 5.75, "b": 7.944, "c": 5.479}, "sites": [["Gd", "4c", 0.0609, 0.25, 0.4819], ["Sc", "4a", 0, 0, 0], ["O", "4c", 0.4498, 0.25, 0.6221], ["O", "8d", 0.1953, 0.5638, 0.6929]], "relaxed_in": "r²SCAN", "starting_structure": "a measured one from the Crystallography Open Database"}, "notes_on_the_results": {"notes": ["Band gap in TASK, by VASP, on the structure and in the magnetic order that r²SCAN gave: 5.38 eV, direct, at Γ.", "Band gap in r²SCAN itself, by our DFT code in the ground state: 4.62 eV, direct, at Γ.", "Moments within atomic spheres in TASK: Gd 6.91 μB (r²SCAN has 6.85)."]}, "run_times": {"this_calculation": ["VASP, TASK ground state and band-edge search, including its r²SCAN start (20 atoms, 36 k-points, spin-polarised): 1.7 h on 16 vCPUs (AMD EPYC)."]}}